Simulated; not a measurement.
{"formula": "FeScO3", "space_group": "P6_3/mmc", "property": "electric field gradients and quadrupole couplings", "method": {"name": "r²SCAN+U (U = 2.5 eV on Fe)", "program": "dft", "known_error": "In our tests on 74 crystals, none a known magnet or with a U, 83 quadrupole couplings lay typically 10% from the measured ones, but small ones can be far off, and in four salts with nearly degenerate d orbitals Fe's Mössbauer splittings were mostly 1.6 to 3 times too large."}, "notes": ["The gradients are for atoms at rest. Vzz is the tensor's principal value of largest size. A coupling is the size of eQVzz/h, for the isotope's tabulated quadrupole moment Q (Stone, IAEA, INDC(NDS)-0833, 2021). A site's number counts its element's sites in the structure's order.", "The gradients are those of the magnetic state, whose order, uneven filling of the orbitals or slight distortion can give a site a gradient or an asymmetry that the structure's symmetry forbids. Where it makes a site's atoms differ, the largest is given. An NQR line leaves out the hyperfine field of that order, which would split it.", "The remaining notes are on the crystal's structure and ground state.", "Another structure of this formula, one from the Materials Project in space group P6_3cm, lies 10 meV per atom below the crystal.", "In our tests on oxides, the gap in r²SCAN with a U missed measured ones by 0.5 eV on average, and was about as often too wide as too narrow.", "r²SCAN+U can choose the wrong magnetic order, or give one to a crystal that really has none."], "caution": "The crystal's structure or ground state is in some doubt; see the notes after the results.", "structure": {"cell": {"a": 3.309, "c": 11.898}, "sites": [["Fe", "2c", "1/3", "2/3", 0.25], ["Sc", "2a", 0, 0, 0], ["O", "2b", 0, 0, 0.25], ["O", "4f", "1/3", "2/3", 0.0823]], "relaxed_in": "r²SCAN+U (U = 2.5 eV on Fe)", "starting_structure": "a calculated one from the Alexandria database"}, "values": {"sites": {"Fe": {"Vzz_1e21_V_per_m2": -3.36, "asymmetry": 0.5}, "Sc": {"Vzz_1e21_V_per_m2": 4.91, "asymmetry": 0.0, "Vzz_axis": "along c", "isotope": "45Sc", "quadrupole_coupling_size_MHz": 26.1, "highest_NQR_line_MHz": 5.6}, "O1": {"Vzz_1e21_V_per_m2": -7.39, "asymmetry": 0.09, "isotope": "17O", "quadrupole_coupling_size_MHz": 4.57, "highest_NQR_line_MHz": 1.37}, "O2": {"Vzz_1e21_V_per_m2": 2.03, "asymmetry": 0.03, "isotope": "17O", "quadrupole_coupling_size_MHz": 1.26, "highest_NQR_line_MHz": 0.377}}}, "ground_state": {"method": "r²SCAN+U", "program": "dft", "energy_above_hull_meV_per_atom": 33, "magnetic_order": "antiferromagnetic"}, "notes_on_the_results": {"notes": ["The remaining notes are on the crystal's structure and ground state.", "A non-collinear magnetic order, of which none was calculated, is likely to be lower.", "In its magnetic order, a distortion shifts atoms by up to 0.02 Å, which is averaged out in the structure that is given."]}, "run_times": {"this_property": ["r²SCAN+U single point with electric field gradients (40 atoms, 144 k-points, spin-polarised): 46 s on 16 vCPUs (AMD EPYC)."]}}